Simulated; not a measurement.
{"formula": "Rb2LiAlAs2", "space_group": "Ibam", "property": "relaxed structure and formation energy", "method": {"name": "r²SCAN+rVV10", "program": "dft"}, "notes": ["A learned potential took the relaxation's first steps, and DFT finished it. No distortion of lower symmetry was looked for, except any that an order of spins or orbitals brings, so the crystal may be unstable against one.", "The hull is built from a list of measured and predicted phases of these elements, in the same method. Most of those were relaxed by a learned potential and then loosely by DFT, which in a few left the potential's cell as it was.", "The formation energy is relative to bcc Rb, bcc Li, fcc Al and grey As.", "Our list of phases has no other structure of this formula, so none was compared.", "The gap in r²SCAN+rVV10 is typically 20 to 30% too narrow, by our tests."], "values": {"formation_energy_eV_per_atom": -0.781, "energy_above_hull_meV_per_atom": 0, "cohesive_energy_eV_per_atom": 2.97, "band_gap_eV": 1.85, "gap_is_direct": false, "least_direct_gap_eV": 2.02, "density_g_per_cm3": 3.73, "volume_Å3_per_atom": 26.32, "magnetic_order": "none", "dimensions_of_bonding": 3, "is_polar": false, "nearest_neighbours_Å": {"Al–As": 2.52, "Li–As": 2.73, "Rb–As": 3.45}, "neighbours": {"Rb": "5 As at 3.45 to 3.73 Å, 2 Li at 3.47 Å and 2 Al at 3.61 Å [1 more As at 4.09 Å]", "Li": "4 As at 2.73 Å, 2 Li at 3.16 Å and 2 Al at 3.20 Å [LiAs₄ tetrahedron, angles 99 to 121°]", "Al": "4 As at 2.52 Å, 2 Al at 3.16 Å and 2 Li at 3.20 Å [AlAs₄ tetrahedron, angles 102 to 115°]", "As": "2 Al at 2.52 Å, 2 Li at 2.73 Å and 5 Rb at 3.45 to 3.73 Å"}, "shortest_distances_of_other_pairs_Å": {"Rb–Rb": 3.95}, "lowest_mixture_of_other_formulas": [{"formula": "Rb3Al2As3", "space_group": "P2_1/m", "share_of_atoms": 0.593, "formation_energy_eV_per_atom": -0.719, "structure_is_by_analogy": true}, {"formula": "Li3As", "space_group": "P6_3/mmc", "share_of_atoms": 0.222, "formation_energy_eV_per_atom": -0.815, "structure_is_from": "the Materials Project"}, {"formula": "Rb6AlAs3", "space_group": "P2_1/m", "share_of_atoms": 0.185, "formation_energy_eV_per_atom": -0.588, "structure_is_by_analogy": true}], "energy_above_that_mixture_meV_per_atom": -65}, "structure": {"cell": {"a": 6.391, "b": 15.625, "c": 6.325}, "sites": [["Rb", "8j", 0.2265, 0.1746, 0], ["Li", "4a", 0, 0, 0.25], ["Al", "4b", 0.5, 0, 0.25], ["As", "8j", 0.2222, 0.4135, 0]], "relaxed_in": "r²SCAN+rVV10", "before_relaxation": {"source": "a calculated one, made by putting other elements into a structure from the Materials Project or the Crystallography Open Database and relaxing it with the learned potential PET-OMat", "space_group": "Ibam", "cell": {"a": 6.479, "b": 15.924, "c": 6.445}, "sites": [["Rb", "8j", 0.229, 0.1717, 0], ["Li", "4a", 0, 0, 0.25], ["Al", "4b", 0.5, 0, 0.25], ["As", "8j", 0.2219, 0.4146, 0]]}}, "notes_on_the_results": {"notes": ["Through its 4 As, Li shares edges with 2 Li and 2 Al, and corners with 4 Al. Through its 4 As, Al shares edges with 2 Li and 2 Al, and corners with 4 Li. That count leaves out Rb.", "The relaxed crystal is itself among the listed phases, one from OQMD.", "No moments survive from a start with parallel spins.", "The band gap is indirect, from a point near k = (0.42, 0, 0) to Γ. The least direct gap lies at Γ. Here k is in the reciprocal axes of the conventional cell."], "on_the_method": {"known_error": "On compounds with a large volume per atom in our tests, it missed measured formation enthalpies by 0.06 eV per atom and volumes by 1.7% on average. Its competing phases and elements may have used any of our builds. Put on one zero, their energies agreed within 0.13 meV per atom in nine of ten, but about one magnetic run in fifty ended in another state."}}, "run_times": {"relaxation_and_ground_state": ["The learned potential PET-MAD, first guess at the structure, which DFT may not use (12 atoms): 12 s on 4 vCPUs (AMD EPYC).", "r²SCAN+rVV10 single point, 2 runs (12 atoms): 17 s (120 k-points) and 20 s (32 k-points, spin-polarised) on 4 vCPUs (Intel Xeon).", "r²SCAN+rVV10 relaxation (12 atoms, 32 k-points, 5 steps): 19 s on 4 vCPUs (Intel Xeon).", "r²SCAN+rVV10 single point with band energies (12 atoms, 32 k-points, bands at 48 k-points): 8 s on 16 vCPUs (Intel Xeon).", "r²SCAN+rVV10 single point with band energies (12 atoms, 32 k-points, bands at 11 k-points): 12 s on 4 vCPUs (Intel Xeon).", "Together these used 7.5 vCPU-minutes."]}}